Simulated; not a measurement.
{"formula": "Ti5MoBi2", "space_group": "I4/mmm", "property": "vacancy", "of": {"defect": "Mo vacancy", "charge": 0}, "method": {"name": "r²SCAN supercell, relaxed in a fixed cell", "program": "dft", "known_error": "In 25 pure metals the vacancy's energy was 0.3 eV from the measured one on average and up to 1.1 eV off; no alloy or metallic compound was checked, and of magnetic compounds only two oxides, whose O vacancies were 0.3 and 0.9 eV too high."}, "notes": ["The values leave out spin–orbit coupling."], "structure": {"cell": {"a": 4.946, "c": 12.002}, "sites": [["Ti", "2a", 0, 0, 0], ["Ti", "8g", 0, 0.5, 0.1158], ["Mo", "2b", 0, 0, 0.5], ["Bi", "4e", 0, 0, 0.2493]], "relaxed_in": "r²SCAN", "starting_structure": "a calculated one from the Alexandria database"}, "values": {"formation_energy_with_its_atom_put_in_its_element_eV": null, "element_as": null, "change_of_net_moment_muB": null}, "ground_state": {"method": "r²SCAN", "program": "dft", "energy_above_hull_meV_per_atom": 88, "magnetic_order": "none"}, "notes_on_the_results": {"notes": ["Its energy isn't settled. It changes the moments of atoms over 5.2 Å away by up to 0.7 μB, so either its own holes or electrons have settled far from it, or the whole supercell has turned magnetic. In a supercell of 48 atoms that repeats every 9.9 Å, the calculation gave 2.05 eV for the vacancy, against bcc Mo (space group Im-3m). The cell's net moment changed by 1.42 μB. A lone vacancy's energy in this crystal may be very different, so nothing here counts as a value. A learned potential (PET-OMat) gave DFT its first guess."]}, "run_times": {"this_property": ["The learned potential PET-OMat, relaxations of a supercell with a vacancy (47 atoms, 1 defect position): 19 s on 16 vCPUs (AMD EPYC).", "r²SCAN relaxation in a fixed cell, 3 runs (3×3×3 k-mesh, 4 steps): from 23 s (48 atoms) to 80 s (47 atoms, spin-polarised) on 16 vCPUs, summing to 2.4 min.", "r²SCAN single point, 5 runs (47 atoms, spin-polarised): from 70 s (3×3×3 k-mesh) to 4.3 min (180 k-points) on 16 vCPUs, summing to 12 min.", "r²SCAN single point, 2 runs (8 atoms): 18 s (162 k-points) and 82 s (1,080 k-points) on 4 vCPUs (Intel Xeon).", "Together these used 3.9 vCPU-hours.", "Its runs, timed or not, include those on the perfect crystal, but not any shared ones behind its element's energy."]}}